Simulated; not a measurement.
{"formula": "LaRh2Zn4", "space_group": "P4_2/mnm", "property": "electric field gradients and quadrupole couplings", "method": {"name": "r²SCAN", "program": "dft", "known_error": "In our tests on 74 crystals, 83 quadrupole couplings of various elements lay typically 10% from the measured ones, and within 25% four times in five, though small ones can be far off."}, "notes": ["The gradients are for atoms at rest. Vzz is the tensor's principal value of largest size. A coupling is the size of eQVzz/h, for the isotope's tabulated quadrupole moment Q (Stone, IAEA, INDC(NDS)-0833, 2021)."], "caution": "Some of these results are doubtful; see the notes after them.", "values": {"sites": {"La": {"Vzz_1e21_V_per_m2": -9.12, "asymmetry": 0.68, "Vzz_axis": "at right angles to c", "isotope": "139La", "quadrupole_coupling_size_MHz": 45.5, "highest_NQR_line_MHz": 9.26}, "Rh": {"Vzz_1e21_V_per_m2": -9.97, "asymmetry": 0.92}, "Zn": {"Vzz_1e21_V_per_m2": 5.84, "asymmetry": 0.47, "isotope": "67Zn", "quadrupole_coupling_size_MHz": 17.2, "highest_NQR_line_MHz": 4.96}}}, "structure": {"cell": {"a": 7.672, "c": 4.034}, "sites": [["La", "2a", 0, 0, 0], ["Rh", "4f", 0.2884, 0.2884, 0], ["Zn", "8i", 0.1468, 0.5929, 0]], "relaxed_in": "r²SCAN", "starting_structure": "a calculated one from the Alexandria database"}, "ground_state": {"method": "r²SCAN", "program": "dft", "energy_above_hull_meV_per_atom": 40, "magnetic_order": "none"}, "notes_on_the_results": {"notes": ["At Rh and Zn, a coarser mesh of k-points may change the gradient by up to a quarter, or by 0.04 × 10²¹ V/m² where it is small.", "Where the asymmetry is near 1, Vzz's sign and axis say little."]}, "run_times": {"this_property": ["r²SCAN single point with electric field gradients (14 atoms, 784 k-points): 9 s on 16 vCPUs (AMD EPYC).", "r²SCAN single point with electric field gradients (14 atoms, 384 k-points): 17 s on 4 vCPUs (AMD EPYC).", "Together these used 3.5 vCPU-minutes."]}}